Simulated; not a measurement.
{"formula": "MgCrF5", "space_group": "Immm", "property": "refractive index and optical absorption", "method": {"name": "r²SCAN+U by independent particles, moved to HSE06's gap, without excitons, local fields, phonons or spin–orbit coupling", "program": "dft", "known_error": "We have no test on magnets, and in our tests on 54 other crystals with direct gaps over 1.2 eV, it missed the refractive index measured below the gap by 3% on average."}, "notes": ["In a magnet one shift for all transitions is crude, and those within an ion's own shell, which colour many such crystals, are missing.", "The onsets share the error of HSE06's gap. In our tests on 44 magnetic insulators of 3d metals, HSE06 missed the measured gap, mostly an edge of absorption, by 0.7 eV on average, and was usually too wide.", "The remaining notes are on the crystal's structure and ground state.", "In our tests on five chlorides and bromides, the gap in r²SCAN with a U was up to 1.5 eV too narrow. We have tested no fluoride, whose gap may be several eV too narrow.", "r²SCAN+U can choose the wrong magnetic order, or give one to a crystal that really has none."], "values": {"refractive_index_at_long_wavelengths": 1.46, "electronic_permittivity": 2.13, "refractive_index_at_589_nm": 1.47, "refractive_index_at_589_nm_by_polarisation": {"along a": 1.47, "along b": 1.48, "along c": 1.46}, "birefringence_at_long_wavelengths": 0.015, "birefringence_at_589_nm": 0.016, "abbe_number": 72, "onset_of_direct_absorption_at_1_per_μm_eV": 6.86, "onset_above_band_gap_eV": 1.32, "onset_of_direct_absorption_at_10_per_μm_eV": 6.94, "direct_absorption_at_589_nm_per_μm": 0, "efficiency_of_an_ideal_solar_cell_0.5_μm_thick_by_direct_absorption_percent": 0.0}, "structure": {"cell": {"a": 3.699, "b": 6.268, "c": 7.553}, "sites": [["Mg", "2a", 0, 0, 0], ["Cr", "2c", 0.5, 0.5, 0], ["F", "2d", 0.5, 0, 0.5], ["F", "4h", 0, 0.3061, 0.5], ["F", "4i", 0, 0, 0.2491]], "relaxed_in": "r²SCAN+U (U = 1 eV on Cr)", "starting_structure": "a calculated one from the Alexandria database"}, "ground_state": {"method": "r²SCAN+U", "program": "dft", "energy_above_hull_meV_per_atom": 86, "magnetic_order": "antiferromagnetic"}, "notes_on_the_results": {"notes": ["Every transition is moved up by 1.83 eV, which makes the least direct gap 5.64 eV, as in HSE06. The band gap in HSE06 is 5.54 eV, and without phonons nothing is absorbed between the two.", "The transition across r²SCAN+U's least direct gap is forbidden or nearly so: its Kane energy 2|p|²/m is under 0.01 eV. No transition at that point up to 3.0 eV higher has a mean Kane energy of 1 eV.", "Direct absorption that is under 1 per μm, but can still matter in a thick piece, begins at the least direct gap of 5.64 eV.", "Some polarisation reaches 1 per μm at 6.84 eV, and each has done so by 7.79 eV. But they don't all reach it at once until 8.19 eV. By axis, it is first reached at 6.84 eV along a, 6.96 eV along b and 7.78 eV along c.", "Up to 13 eV, the mean ε₂, smoothed by 0.1 eV, has peaks of 0.71 at 7.1 eV, 1.1 at 8.7 eV, 2.5 at 9.5 eV and 2.8 at 11.0 eV.", "The remaining notes are on the crystal's structure and ground state.", "Another structure of this formula, one built by analogy with a form of BaCrF₅, in space group P2_12_12_1, lies 42 meV per atom below the crystal."]}, "run_times": {"this_property": ["HSE06 single point with band energies (14 atoms, 45 k-points, bands at 8 k-points, spin-polarised): 39 s on 16 vCPUs (Intel Xeon).", "r²SCAN+U single point with independent-particle optics (14 atoms, 243 k-points, 109 bands, k·p interpolation between the k-points, spin-polarised): 80 s on 16 vCPUs (Intel Xeon).", "r²SCAN+U single point with independent-particle optics (14 atoms, 243 k-points, 1 k-point for the optics, 34 empty bands, spin-polarised): 13 s on 16 vCPUs (Intel Xeon).", "Together these used 35 vCPU-minutes."]}}